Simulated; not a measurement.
{"material": "amorphous Ti₀.₆Zr₀.₄O₂ on 3C-SiC", "family": "amorphous insulators on silicon, germanium and other cubic channels", "design": {"channel": "3C-SiC", "host": "Ti", "guest": "Zr", "share": 0.4, "nitrogen": 0}, "what": "one periodic stack of amorphous Ti₀.₆Zr₀.₄O₂ and 3C-SiC(001), with two interfaces", "formula": "Ti16Zr11C60O74Si70", "method": "A stack is periodic, with two abrupt interfaces on 3C-SiC(001), and has no native oxide, interlayer, hydrogen or fixed charge. Both of the channel's faces end in Si. The insulator has just enough extra anions to take the electrons of the faces' cut bonds. The insulator was melted and quenched between the faces by the learned potential PET-MAD, with every mass set to 25 u, under restraints that keep the channel whole, its back bonds free of anions, the anions apart and the film unpolarised. Then r²SCAN relaxed it for up to about eight steps at one k-point, with the channel's inner planes held, and lined up the two sides by the potentials at their atoms. The insulator's edges are medians over 6 cells of the glass alone, which PET-MAD quenched and r²SCAN relaxed. They are from PBE0 with 1/ε∞ of exact exchange, in one snapshot of PET-MAD's zero-point and 300 K vibrations. The channel's edges are HSE06's at r²SCAN's lattice, with the valence edge raised as spin–orbit coupling raises r²SCAN's. The code is our DFT code, but for the channel's lattice and spin–orbit shift and the glass's ε∞, which are VASP's.", "check_against_measurements": {"summary": "This method failed its check, against internal photoemission from one group on 12 channels and photoemission from seven groups on silicon. Between channels, a change in the insulator's conduction edge over the channel's valence edge was 0.68 eV off (root mean square), where 0.5 was allowed and predicting no change gives 0.70. A change of insulator was 0.69 eV off for electrons, against 0.64, and 0.87 for holes, against 0.92. Without silica, both were about twice as far off as predicting no change. Against internal photoemission, the conduction edges of insulators other than silica lay 0.5 eV too low on silicon, on average, and 0.5 eV too high on germanium. Barriers for holes were 0.7 eV too high on average, and Al₂O₃'s and HfO₂'s on silicon 0.9 to 2.3 eV too high. Nine of the alloy channels weren't compared, SiGe among them. The channel's gap, which the barrier for electrons subtracts, is unchecked, as are the density, the permittivity and the bonds.", "properties": {}}, "caveats": ["The potential feels no long-range field, and it sets where the ions near the interface end up, and so the interface's dipole. Melting eight pairs again in r²SCAN moved their mean barriers by up to 0.7 eV, and the standard errors leave that out.", "A stack has a gap if r²SCAN gives it over 0.3 eV at its one k-point. The others are averaged in, and the mean is unsound if they are the majority.", "By our own rule, a cell is partly crystallised if its cations' strongest Bragg peak is over half a perfect crystal's. Glassy ones have 0.15 to 0.4 of it, and some lie between.", "The hybrid's gaps of these glasses can miss those of real films by about 2 eV either way. Silica's is 9.9 eV against a measured 8.9 (Afanas'ev and Stesmans, 2000)."], "this_stack": {"electron_barrier_ev": 1.707, "hole_barrier_ev": 1.038, "r2scan_gap_at_one_k_point_ev": 2.655}, "mean_of_all_stacks": {"electron_barrier_ev": 1.123, "hole_barrier_ev": 1.625, "percent_with_a_gap": 100.0}, "partly_crystallised": false, "strongest_bragg_peak_of_the_cations": 0.291, "mean_atom_of_the_channel_faces": {"bonds_to_insulator_anions": 2.0, "bonds_to_insulator_cations": 0.0, "bonds_along_the_face": 0.0, "share_with_under_four_bonds": 0.0}, "largest_force_left_ev_angstrom": 0.033, "quench_ps": 13.8, "structure_from_learned_potential": {"lattice_angstrom": [[8.708, 4.354, 0.0], [-4.354, 8.708, 0.0], [0.0, 0.0, 30.764]], "sites_fractional": [["Si", 0.9867, 0.9973, 0.4218], ["Si", 0.2665, 0.106, 0.4291], ["Si", 0.1864, 0.4002, 0.4207], ["Si", 0.4731, 0.4734, 0.4279], ["Si", 0.4102, 0.8035, 0.422], ["Si", 0.7004, 0.9009, 0.4233], ["Si", 0.6316, 0.203, 0.4288], ["Si", 0.9104, 0.3052, 0.4206], ["Si", 0.8248, 0.6103, 0.4288], ["Si", 0.107, 0.7038, 0.4193], ["C", 0.2429, 0.2489, 0.3883], ["C", 0.3482, 0.9579, 0.3924], ["C", 0.4541, 0.6427, 0.3922], ["C", 0.5474, 0.3407, 0.3906], ["C", 0.6537, 0.0528, 0.3898], ["C", 0.7545, 0.7484, 0.3906], ["C", 0.8514, 0.4575, 0.3898], ["C", 0.9493, 0.1502, 0.3871], ["C", 0.0499, 0.8521, 0.3873], ["C", 0.1488, 0.5522, 0.3861], ["Si", 0.0982, 0.1989, 0.3523], ["Si", 0.2015, 0.9033, 0.3537], ["Si", 0.3028, 0.5989, 0.3534], ["Si", 0.3986, 0.2952, 0.3542], ["Si", 0.5004, 0.0049, 0.3552], ["Si", 0.6036, 0.6963, 0.3552], ["Si", 0.6981, 0.4017, 0.355], ["Si", 0.7993, 0.1006, 0.3529], ["Si", 0.8993, 0.7992, 0.3531], ["Si", 0.9979, 0.5019, 0.3524], ["C", 0.15, 0.05, 0.3184], ["C", 0.45, 0.15, 0.3184], ["C", 0.35, 0.45, 0.3184], ["C", 0.65, 0.55, 0.3184], ["C", 0.55, 0.85, 0.3184], ["C", 0.85, 0.95, 0.3184], ["C", 0.75, 0.25, 0.3184], ["C", 0.05, 0.35, 0.3184], ["C", 0.95, 0.65, 0.3184], ["C", 0.25, 0.75, 0.3184], ["Si", 0.0, 0.0, 0.2831], ["Si", 0.3, 0.1, 0.2831], ["Si", 0.2, 0.4, 0.2831], ["Si", 0.5, 0.5, 0.2831], ["Si", 0.4, 0.8, 0.2831], ["Si", 0.7, 0.9, 0.2831], ["Si", 0.6, 0.2, 0.2831], ["Si", 0.9, 0.3, 0.2831], ["Si", 0.8, 0.6, 0.2831], ["Si", 0.1, 0.7, 0.2831], ["C", 0.25, 0.25, 0.2477], ["C", 0.35, 0.95, 0.2477], ["C", 0.45, 0.65, 0.2477], ["C", 0.55, 0.35, 0.2477], ["C", 0.65, 0.05, 0.2477], ["C", 0.75, 0.75, 0.2477], ["C", 0.85, 0.45, 0.2477], ["C", 0.95, 0.15, 0.2477], ["C", 0.05, 0.85, 0.2477], ["C", 0.15, 0.55, 0.2477], ["Si", 0.1, 0.2, 0.2123], ["Si", 0.2, 0.9, 0.2123], ["Si", 0.3, 0.6, 0.2123], ["Si", 0.4, 0.3, 0.2123], ["Si", 0.5, 1.0, 0.2123], ["Si", 0.6, 0.7, 0.2123], ["Si", 0.7, 0.4, 0.2123], ["Si", 0.8, 0.1, 0.2123], ["Si", 0.9, 0.8, 0.2123], ["Si", 1.0, 0.5, 0.2123], ["C", 0.15, 0.05, 0.1769], ["C", 0.45, 0.15, 0.1769], ["C", 0.35, 0.45, 0.1769], ["C", 0.65, 0.55, 0.1769], ["C", 0.55, 0.85, 0.1769], ["C", 0.85, 0.95, 0.1769], ["C", 0.75, 0.25, 0.1769], ["C", 0.05, 0.35, 0.1769], ["C", 0.95, 0.65, 0.1769], ["C", 0.25, 0.75, 0.1769], ["Si", 0.0, 0.0, 0.1415], ["Si", 0.3, 0.1, 0.1415], ["Si", 0.2, 0.4, 0.1415], ["Si", 0.5, 0.5, 0.1415], ["Si", 0.4, 0.8, 0.1415], ["Si", 0.7, 0.9, 0.1415], ["Si", 0.6, 0.2, 0.1415], ["Si", 0.9, 0.3, 0.1415], ["Si", 0.8, 0.6, 0.1415], ["Si", 0.1, 0.7, 0.1415], ["C", 0.25, 0.25, 0.1061], ["C", 0.35, 0.95, 0.1061], ["C", 0.45, 0.65, 0.1061], ["C", 0.55, 0.35, 0.1061], ["C", 0.65, 0.05, 0.1061], ["C", 0.75, 0.75, 0.1061], ["C", 0.85, 0.45, 0.1061], ["C", 0.95, 0.15, 0.1061], ["C", 0.05, 0.85, 0.1061], ["C", 0.15, 0.55, 0.1061], ["Si", 0.1012, 0.2001, 0.0712], ["Si", 0.2029, 0.9018, 0.0698], ["Si", 0.2996, 0.6021, 0.0722], ["Si", 0.3978, 0.3026, 0.0721], ["Si", 0.4953, 0.0008, 0.0689], ["Si", 0.6012, 0.7014, 0.0693], ["Si", 0.7017, 0.3991, 0.0729], ["Si", 0.7984, 0.0972, 0.071], ["Si", 0.896, 0.7986, 0.0697], ["Si", 0.9997, 0.5, 0.0721], ["C", 0.1535, 0.0536, 0.0331], ["C", 0.4449, 0.1572, 0.035], ["C", 0.3492, 0.4535, 0.0378], ["C", 0.6552, 0.5449, 0.0372], ["C", 0.542, 0.8515, 0.0299], ["C", 0.8412, 0.9472, 0.0322], ["C", 0.751, 0.2504, 0.0379], ["C", 0.0494, 0.3507, 0.0375], ["C", 0.9499, 0.6469, 0.036], ["C", 0.2503, 0.7482, 0.0359], ["Si", 0.9986, 0.9984, 0.0014], ["Si", 0.2933, 0.1372, 0.9967], ["Si", 0.1941, 0.418, 0.004], ["Si", 0.5045, 0.4923, 0.0046], ["Si", 0.3954, 0.7674, 0.9958], ["Si", 0.6805, 0.9231, 0.9936], ["Si", 0.5976, 0.2174, 0.0043], ["Si", 0.9036, 0.289, 0.0033], ["Si", 0.8095, 0.5726, 0.0015], ["Si", 0.098, 0.7034, 0.0021], ["Ti", 0.3951, 0.2309, 0.7653], ["O", 0.9772, 0.6588, 0.4491], ["O", 0.8628, 0.5849, 0.7749], ["O", 0.1231, 0.0396, 0.4494], ["O", 0.9073, 0.2124, 0.7477], ["O", 0.5934, 0.2478, 0.6449], ["O", 0.7582, 0.252, 0.9069], ["Zr", 0.5619, 0.4487, 0.6131], ["O", 0.8266, 0.0904, 0.8375], ["Ti", 0.4635, 0.2309, 0.5102], ["O", 0.4632, 0.625, 0.9764], ["O", 0.9781, 0.3646, 0.8263], ["O", 0.2468, 0.7846, 0.6215], ["O", 0.6815, 0.3958, 0.7338], ["O", 0.4707, 0.6523, 0.5085], ["O", 0.1372, 0.5857, 0.7676], ["O", 0.3512, 0.4753, 0.6128], ["O", 0.3317, 0.6697, 0.7078], ["O", 0.5574, 0.0228, 0.8647], ["O", 0.3008, 0.869, 0.5349], ["Zr", 0.5159, 0.8526, 0.8294], ["O", 0.627, 0.9106, 0.6585], ["O", 0.5502, 0.3545, 0.9771], ["O", 0.6469, 0.9068, 0.7834], ["O", 0.8967, 0.9491, 0.7419], ["Ti", 0.2981, 0.7081, 0.5103], ["Zr", 0.7768, 0.296, 0.6845], ["Zr", 0.029, 0.4037, 0.7661], ["O", 0.146, 0.5585, 0.9771], ["Ti", 0.2225, 0.6, 0.6033], ["O", 0.9162, 0.21, 0.6429], ["Zr", 0.7111, 0.0562, 0.9001], ["O", 0.0534, 0.5482, 0.6195], ["O", 0.2537, 0.7518, 0.4481], ["Ti", 0.0616, 0.0944, 0.7453], ["O", 0.9499, 0.4392, 0.7034], ["Ti", 0.6824, 0.5194, 0.7752], ["O", 0.1166, 0.0464, 0.6841], ["Ti", 0.9764, 0.9717, 0.8498], ["O", 0.5776, 0.1358, 0.4742], ["O", 0.6048, 0.7194, 0.8684], ["Ti", 0.5128, 0.0839, 0.6706], ["O", 0.6469, 0.0876, 0.9751], ["Ti", 0.3013, 0.9956, 0.5802], ["O", 0.548, 0.6447, 0.76], ["Ti", 0.3314, 0.6013, 0.7628], ["Zr", 0.9152, 0.5899, 0.6626], ["O", 0.4259, 0.9128, 0.7068], ["O", 0.3422, 0.7572, 0.8], ["O", 0.3366, 0.0693, 0.9509], ["O", 0.316, 0.8099, 0.9518], ["Ti", 0.7943, 0.9232, 0.6842], ["Zr", 0.7302, 0.0902, 0.7764], ["O", 0.3172, 0.9071, 0.8638], ["Zr", 0.5473, 0.7396, 0.6977], ["O", 0.3142, 0.462, 0.4482], ["O", 0.0488, 0.3525, 0.4478], ["Ti", 0.0216, 0.0709, 0.6322], ["Zr", 0.9792, 0.7516, 0.7561], ["O", 0.9491, 0.145, 0.9768], ["O", 0.7371, 0.5906, 0.4721], ["O", 0.3489, 0.0524, 0.7913], ["O", 0.7577, 0.4623, 0.6453], ["O", 0.841, 0.8824, 0.8858], ["O", 0.1324, 0.0675, 0.5841], ["O", 0.1988, 0.6011, 0.5435], ["O", 0.0822, 0.0064, 0.8978], ["O", 0.5402, 0.6194, 0.6502], ["O", 0.6698, 0.4365, 0.8273], ["O", 0.7012, 0.0957, 0.7063], ["O", 0.5461, 0.4096, 0.471], ["O", 0.672, 0.5712, 0.5698], ["O", 0.664, 0.8808, 0.9426], ["O", 0.4111, 0.1187, 0.553], ["O", 0.1697, 0.2502, 0.7515], ["O", 0.0491, 0.8512, 0.9765], ["Ti", 0.2507, 0.9445, 0.9157], ["O", 0.7774, 0.7369, 0.7012], ["O", 0.2382, 0.2843, 0.976], ["Zr", 0.8228, 0.3954, 0.8662], ["O", 0.8588, 0.4282, 0.977], ["O", 0.5673, 0.2026, 0.7856], ["O", 0.7786, 0.2595, 0.4487], ["Ti", 0.7508, 0.7268, 0.9056], ["Zr", 0.2416, 0.8593, 0.6838], ["O", 0.4199, 0.1884, 0.7099], ["O", 0.323, 0.189, 0.4706], ["O", 0.5343, 0.3691, 0.548], ["Ti", 0.2295, 0.9232, 0.804], ["O", 0.5528, 0.852, 0.4473], ["O", 0.0494, 0.7295, 0.6944], ["O", 0.906, 0.9227, 0.6374], ["O", 0.8521, 0.5803, 0.8909], ["O", 0.0353, 0.8189, 0.8202], ["Ti", 0.6144, 0.5347, 0.517], ["O", 0.7707, 0.6809, 0.9657], ["O", 0.3694, 0.0247, 0.6354], ["O", 0.1583, 0.8959, 0.7482], ["O", 0.8459, 0.9486, 0.4484], ["O", 0.3737, 0.4222, 0.774], ["O", 0.0836, 0.0664, 0.8068]]}, "structure_after_r2scan": {"lattice_angstrom": [[8.708, 4.354, 0.0], [-4.354, 8.708, 0.0], [0.0, 0.0, 30.764]], "sites_fractional": [["Si", 0.9897, 0.9981, 0.4217], ["Si", 0.2703, 0.1061, 0.4275], ["Si", 0.187, 0.3992, 0.4199], ["Si", 0.4724, 0.4761, 0.4272], ["Si", 0.4112, 0.8042, 0.4213], ["Si", 0.7023, 0.9002, 0.4232], ["Si", 0.6337, 0.2003, 0.4281], ["Si", 0.9116, 0.3054, 0.4201], ["Si", 0.8281, 0.6103, 0.4283], ["Si", 0.1104, 0.704, 0.4201], ["C", 0.2432, 0.249, 0.3873], ["C", 0.349, 0.9572, 0.3915], ["C", 0.4544, 0.6432, 0.3918], ["C", 0.5486, 0.3411, 0.3911], ["C", 0.654, 0.0515, 0.3896], ["C", 0.7556, 0.7479, 0.3906], ["C", 0.8531, 0.4579, 0.3895], ["C", 0.9502, 0.15, 0.3869], ["C", 0.0522, 0.8518, 0.3876], ["C", 0.1502, 0.5531, 0.3862], ["Si", 0.0985, 0.1988, 0.3521], ["Si", 0.202, 0.9032, 0.3536], ["Si", 0.303, 0.599, 0.3533], ["Si", 0.3992, 0.2958, 0.3542], ["Si", 0.5008, 0.0043, 0.3549], ["Si", 0.6043, 0.6967, 0.3552], ["Si", 0.6991, 0.4018, 0.3552], ["Si", 0.8001, 0.1006, 0.353], ["Si", 0.9009, 0.7992, 0.3534], ["Si", 0.9992, 0.5028, 0.3525], ["C", 0.15, 0.05, 0.3184], ["C", 0.45, 0.15, 0.3184], ["C", 0.35, 0.45, 0.3184], ["C", 0.65, 0.55, 0.3184], ["C", 0.55, 0.85, 0.3184], ["C", 0.85, 0.95, 0.3184], ["C", 0.75, 0.25, 0.3184], ["C", 0.05, 0.35, 0.3184], ["C", 0.95, 0.65, 0.3184], ["C", 0.25, 0.75, 0.3184], ["Si", 0.0, 0.0, 0.2831], ["Si", 0.3, 0.1, 0.2831], ["Si", 0.2, 0.4, 0.2831], ["Si", 0.5, 0.5, 0.2831], ["Si", 0.4, 0.8, 0.2831], ["Si", 0.7, 0.9, 0.2831], ["Si", 0.6, 0.2, 0.2831], ["Si", 0.9, 0.3, 0.2831], ["Si", 0.8, 0.6, 0.2831], ["Si", 0.1, 0.7, 0.2831], ["C", 0.25, 0.25, 0.2477], ["C", 0.35, 0.95, 0.2477], ["C", 0.45, 0.65, 0.2477], ["C", 0.55, 0.35, 0.2477], ["C", 0.65, 0.05, 0.2477], ["C", 0.75, 0.75, 0.2477], ["C", 0.85, 0.45, 0.2477], ["C", 0.95, 0.15, 0.2477], ["C", 0.05, 0.85, 0.2477], ["C", 0.15, 0.55, 0.2477], ["Si", 0.1, 0.2, 0.2123], ["Si", 0.2, 0.9, 0.2123], ["Si", 0.3, 0.6, 0.2123], ["Si", 0.4, 0.3, 0.2123], ["Si", 0.5, 1.0, 0.2123], ["Si", 0.6, 0.7, 0.2123], ["Si", 0.7, 0.4, 0.2123], ["Si", 0.8, 0.1, 0.2123], ["Si", 0.9, 0.8, 0.2123], ["Si", 1.0, 0.5, 0.2123], ["C", 0.15, 0.05, 0.1769], ["C", 0.45, 0.15, 0.1769], ["C", 0.35, 0.45, 0.1769], ["C", 0.65, 0.55, 0.1769], ["C", 0.55, 0.85, 0.1769], ["C", 0.85, 0.95, 0.1769], ["C", 0.75, 0.25, 0.1769], ["C", 0.05, 0.35, 0.1769], ["C", 0.95, 0.65, 0.1769], ["C", 0.25, 0.75, 0.1769], ["Si", 0.0, 0.0, 0.1415], ["Si", 0.3, 0.1, 0.1415], ["Si", 0.2, 0.4, 0.1415], ["Si", 0.5, 0.5, 0.1415], ["Si", 0.4, 0.8, 0.1415], ["Si", 0.7, 0.9, 0.1415], ["Si", 0.6, 0.2, 0.1415], ["Si", 0.9, 0.3, 0.1415], ["Si", 0.8, 0.6, 0.1415], ["Si", 0.1, 0.7, 0.1415], ["C", 0.25, 0.25, 0.1061], ["C", 0.35, 0.95, 0.1061], ["C", 0.45, 0.65, 0.1061], ["C", 0.55, 0.35, 0.1061], ["C", 0.65, 0.05, 0.1061], ["C", 0.75, 0.75, 0.1061], ["C", 0.85, 0.45, 0.1061], ["C", 0.95, 0.15, 0.1061], ["C", 0.05, 0.85, 0.1061], ["C", 0.15, 0.55, 0.1061], ["Si", 0.1017, 0.2, 0.0711], ["Si", 0.2032, 0.9013, 0.0698], ["Si", 0.3001, 0.6012, 0.0721], ["Si", 0.398, 0.302, 0.0721], ["Si", 0.4967, 0.0003, 0.0687], ["Si", 0.602, 0.6998, 0.0691], ["Si", 0.7016, 0.3976, 0.0727], ["Si", 0.7992, 0.0983, 0.0715], ["Si", 0.8964, 0.7985, 0.0699], ["Si", 0.9984, 0.5001, 0.0715], ["C", 0.155, 0.0531, 0.0332], ["C", 0.4454, 0.1564, 0.0354], ["C", 0.3487, 0.4519, 0.0379], ["C", 0.6533, 0.5424, 0.0376], ["C", 0.5472, 0.8509, 0.0288], ["C", 0.8453, 0.95, 0.0347], ["C", 0.7503, 0.2484, 0.0375], ["C", 0.0493, 0.3498, 0.0376], ["C", 0.9455, 0.6473, 0.0346], ["C", 0.2507, 0.7478, 0.0361], ["Si", 0.9999, 0.9971, 0.0021], ["Si", 0.2948, 0.1372, 0.9973], ["Si", 0.194, 0.4165, 0.0041], ["Si", 0.5036, 0.4903, 0.0044], ["Si", 0.3968, 0.7667, 0.9964], ["Si", 0.6951, 0.9274, 0.9957], ["Si", 0.5965, 0.2142, 0.0037], ["Si", 0.9039, 0.2872, 0.0034], ["Si", 0.8032, 0.5684, 0.0004], ["Si", 0.098, 0.7018, 0.0023], ["Ti", 0.4186, 0.2108, 0.7655], ["O", 0.9797, 0.6589, 0.449], ["O", 0.885, 0.5669, 0.7765], ["O", 0.1269, 0.0416, 0.4489], ["O", 0.9351, 0.1917, 0.7485], ["O", 0.6194, 0.2345, 0.6456], ["O", 0.7886, 0.2525, 0.9078], ["Zr", 0.5861, 0.4342, 0.6125], ["O", 0.8512, 0.0902, 0.8378], ["Ti", 0.4777, 0.2535, 0.5058], ["O", 0.4585, 0.6228, 0.9769], ["O", 0.0057, 0.3518, 0.8266], ["O", 0.2677, 0.7518, 0.6263], ["O", 0.7098, 0.3721, 0.7357], ["O", 0.4773, 0.6495, 0.5112], ["O", 0.1615, 0.5674, 0.7712], ["O", 0.3782, 0.4652, 0.604], ["O", 0.3531, 0.6502, 0.7129], ["O", 0.5792, 0.0156, 0.8721], ["O", 0.345, 0.8956, 0.5346], ["Zr", 0.5374, 0.8509, 0.8346], ["O", 0.6499, 0.8914, 0.6598], ["O", 0.5495, 0.3523, 0.9771], ["O", 0.6671, 0.8973, 0.7875], ["O", 0.9185, 0.927, 0.744], ["Ti", 0.3165, 0.73, 0.5125], ["Zr", 0.7983, 0.2783, 0.6841], ["Zr", 0.0554, 0.3839, 0.7662], ["O", 0.1465, 0.5572, 0.9774], ["Ti", 0.2392, 0.5838, 0.601], ["O", 0.9407, 0.1881, 0.6453], ["Zr", 0.7441, 0.0563, 0.9017], ["O", 0.0744, 0.527, 0.6199], ["O", 0.2595, 0.7535, 0.4494], ["Ti", 0.0878, 0.0742, 0.7459], ["O", 0.972, 0.4206, 0.7042], ["Ti", 0.7054, 0.5003, 0.7761], ["O", 0.1457, 0.0218, 0.6849], ["Ti", 0.9957, 0.9615, 0.8503], ["O", 0.5859, 0.1378, 0.4753], ["O", 0.6169, 0.7092, 0.8727], ["Ti", 0.5384, 0.0639, 0.6701], ["O", 0.6419, 0.0818, 0.9743], ["Ti", 0.3255, 0.032, 0.5754], ["O", 0.5714, 0.6253, 0.7607], ["Ti", 0.358, 0.583, 0.7677], ["Zr", 0.9373, 0.5715, 0.6636], ["O", 0.4379, 0.8967, 0.7012], ["O", 0.3708, 0.7427, 0.8041], ["O", 0.3447, 0.0719, 0.9517], ["O", 0.3193, 0.812, 0.9522], ["Ti", 0.8164, 0.9003, 0.6868], ["Zr", 0.7549, 0.0785, 0.7771], ["O", 0.3347, 0.9056, 0.8652], ["Zr", 0.5646, 0.7219, 0.6988], ["O", 0.3148, 0.4593, 0.4472], ["O", 0.0499, 0.3519, 0.4471], ["Ti", 0.0432, 0.0468, 0.6346], ["Zr", 0.0041, 0.7315, 0.7613], ["O", 0.9489, 0.1421, 0.9771], ["O", 0.742, 0.5907, 0.4719], ["O", 0.3727, 0.0339, 0.7913], ["O", 0.7837, 0.4452, 0.6438], ["O", 0.8496, 0.8722, 0.8775], ["O", 0.1446, 0.0531, 0.5858], ["O", 0.2046, 0.6289, 0.5432], ["O", 0.0897, 0.0004, 0.9001], ["O", 0.5568, 0.5891, 0.6553], ["O", 0.6954, 0.4236, 0.8289], ["O", 0.7246, 0.0777, 0.7072], ["O", 0.5422, 0.4204, 0.4721], ["O", 0.6798, 0.5817, 0.5721], ["O", 0.7502, 0.888, 0.9476], ["O", 0.3874, 0.1867, 0.5521], ["O", 0.1951, 0.2307, 0.751], ["O", 0.0481, 0.8492, 0.9777], ["Ti", 0.263, 0.9479, 0.9163], ["O", 0.7939, 0.7152, 0.7016], ["O", 0.2373, 0.2826, 0.9762], ["Zr", 0.8535, 0.3936, 0.8669], ["O", 0.8616, 0.4258, 0.9773], ["O", 0.5893, 0.1854, 0.787], ["O", 0.7789, 0.2618, 0.4475], ["Ti", 0.7701, 0.7187, 0.9057], ["Zr", 0.251, 0.8239, 0.6864], ["O", 0.4451, 0.1697, 0.7101], ["O", 0.3395, 0.186, 0.4668], ["O", 0.5881, 0.3612, 0.5461], ["Ti", 0.2528, 0.9048, 0.806], ["O", 0.5536, 0.8518, 0.4468], ["O", 0.0675, 0.7047, 0.6987], ["O", 0.9314, 0.8954, 0.6408], ["O", 0.8819, 0.5828, 0.8893], ["O", 0.0643, 0.8041, 0.8231], ["Ti", 0.6306, 0.5378, 0.5192], ["O", 0.7383, 0.6497, 0.9612], ["O", 0.4198, 0.0266, 0.6255], ["O", 0.1804, 0.8739, 0.7507], ["O", 0.8478, 0.9493, 0.4478], ["O", 0.3973, 0.4029, 0.7762], ["O", 0.1076, 0.0507, 0.807]]}, "definitions": "The barrier for holes is the channel's valence edge less the insulator's, and that for electrons is the insulator's conduction edge less the channel's. By our own rule, the glass's valence edge passes over one filled level for every 20 anions, which in oxides usually puts it 0.2 to 0.7 eV under the highest, and with nitrogen can put it further. Its conduction edge passes over up to as many empty levels that are spread over fewer than ten atoms.", "run_times": ["r²SCAN and HSE06 on the channel's crystal in our DFT code (8 atoms): 9 s on 16 vCPUs (AMD EPYC).", "melt, quench and vibrations of the glass with PET-MAD, 6 runs (105 atoms): 2,243 to 2,755 s each on 4 vCPUs (AMD EPYC).", "r²SCAN relaxation of the glass in our DFT code, 6 runs (105 atoms): 144 to 437 s each on 16 vCPUs (AMD EPYC, Intel Xeon).", "levels of the glass in our DFT code, once with HSE06 and twice with dielectric-dependent PBE0, 6 runs (105 atoms): 324 to 544 s each on 16 vCPUs (AMD EPYC, Intel Xeon).", "melt and quench of the insulator on the channel with PET-MAD, 10 runs (231 atoms): 785 to 1,268 s each on 16 vCPUs (AMD EPYC, Intel Xeon).", "r²SCAN relaxation of the stack in our DFT code, 10 runs (231 atoms): 111 to 194 s each on 16 vCPUs (AMD EPYC, Intel Xeon)."]}